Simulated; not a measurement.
{"formula": "TlIO4", "space_group": "I4_1/a", "property": "Bader charges", "method": {"name": "r²SCAN, with Bader's analysis of the density", "program": "our DFT code", "known_error": "In our tests on over 100 crystals, our DFT code's and VASP's mean charges of an element differed by 0.01 e in the median, and by about 0.3 e at most, in perchlorates, where our DFT code's match a calculation with all the electrons."}, "notes": ["A Bader charge is not an oxidation state: in a salt it's usually smaller, and in an alloy it also counts how the atoms share the space.", "Our own script averages the atoms' charges, and gives any maximum of the density on a bond between two like atoms of a non-metal or metalloid to those atoms.", "The values leave out spin–orbit coupling.", "The remaining notes are on the crystal's structure and ground state.", "The gap in r²SCAN is typically 20 to 30% too narrow, by our tests."], "values": {"mean_charges_e": {"Tl": 0.91, "I": 3.36, "O": -1.07}, "mean_basin_volumes_Å3": {"Tl": 28.6, "I": 12.2, "O": 17.4}}, "structure": {"origin_choice": 2, "cell": {"a": 5.906, "c": 12.682}, "sites": [["Tl", "4a", 0, 0.25, 0.125], ["I", "4b", 0, 0.25, 0.625], ["O", "16f", 0.1291, 0.0372, 0.7043]], "relaxed_in": "r²SCAN", "starting_structure": "a calculated one from the Materials Project"}, "ground_state": {"method": "r²SCAN", "program": "our DFT code", "energy_above_hull_meV_per_atom": 140, "magnetic_order": "none"}, "run_times": {"this_property": ["Our DFT code, r²SCAN single point with Bader charges (12 atoms, 200 k-points): 30 s on 4 vCPUs (AMD EPYC)."]}}